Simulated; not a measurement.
{"formula": "Ag2PdCr2S6", "space_group": "C2/m", "property": "vacancy", "of": {"defect": "Ag vacancy", "charge": 0}, "method": {"name": "r²SCAN supercell, relaxed in a fixed cell", "program": "dft", "known_error": "In 25 pure metals the vacancy's energy was 0.3 eV from the measured one on average and up to 1.1 eV off, and five vacancies other than O's in compounds with a gap were 0.2 to 1.1 eV too low; no alloy or metallic compound was checked, and of magnetic compounds only two oxides, whose O vacancies were 0.3 and 0.9 eV too high."}, "notes": ["It is in an antiferromagnetic supercell of 66 atoms that repeats every 10.4 Å.", "In the compound the chemical potential of Ag is at most its element's, and wherever it is lower, the vacancy costs less by as much.", "This functional tends to spread holes that may really be localised, with a distortion and a deep level, and no starting structure was made to localise a single one.", "Only the neutral defect was calculated, though in a crystal with a gap a charged one may cost less.", "The remaining notes are on the crystal's structure and ground state.", "r²SCAN can choose the wrong magnetic order, or give one to a crystal that really has none."], "caution": "The crystal's structure or ground state is in some doubt; see the notes after the results.", "structure": {"cell": {"a": 6.089, "b": 10.389, "c": 7.16, "beta": 96.99}, "sites": [["Ag", "4g", 0, 0.1507, 0], ["Pd", "2c", 0, 0, 0.5], ["Cr", "4h", 0, 0.3426, 0.5], ["S", "4i", 0.3542, 0, 0.6917], ["S", "8j", 0.1403, 0.1678, 0.3223]], "relaxed_in": "r²SCAN", "starting_structure": "a calculated one from the Alexandria database"}, "values": {"formation_energy_with_its_atom_put_in_its_element_eV": 0.84, "the_same_with_no_atom_moved_eV": 0.91, "element_as": "fcc Ag (space group Fm-3m)", "change_of_net_moment_muB": null}, "ground_state": {"method": "r²SCAN", "program": "dft", "energy_above_hull_meV_per_atom": 52, "magnetic_order": "antiferromagnetic"}, "notes_on_the_results": {"notes": ["Relaxing moves the nearest atoms: 2 S by 0.04 Å inwards.", "It has no net moment in this cell, where both spins share an odd number of electrons equally, though a lone vacancy would have at least one unpaired. The crystal's gap in r²SCAN is 1.02 eV, and the vacancy leaves 1.0 holes in the valence band or near it. Electrons or holes crowd the band of so small a cell, and an estimate of that, 0.07 eV, has been taken off the energy.", "A learned potential (PET-OMat) gave DFT its first guess. It also pushed the atoms around this vacancy to look for other minima, and the lowest that it reached in that way led DFT to a higher form. Also relaxed: the same site from a pushed guess, 0.13 eV higher (its largest move is Ag's 1.58 Å and its shortest new contact is Ag–S at 2.79 Å).", "The remaining notes are on the crystal's structure and ground state.", "Without a U, the gap in r²SCAN of a compound with moments on an open d shell can be several times too narrow."]}, "run_times": {"this_property": ["The learned potential PET-OMat, relaxations of a supercell with a vacancy (65 atoms, 1 defect position): 43 s on 16 vCPUs (AMD EPYC).", "r²SCAN relaxation in a fixed cell, 3 runs (9 k-points, spin-polarised): from 67 s (65 atoms, 4 steps) to 96 s (65 atoms, 5 steps) on 16 vCPUs (AMD EPYC), summing to 3.9 min.", "r²SCAN single point, 7 runs (spin-polarised): from 10 s (22 atoms, 48 k-points) to 77 s (65 atoms, 16 k-points) on 16 vCPUs (AMD EPYC), summing to 5.7 min.", "Together these used 2.7 vCPU-hours.", "Its runs, timed or not, include those on the perfect crystal, but not any shared ones behind its element's energy."]}}